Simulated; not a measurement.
{"material": "Co(0001) on RuSi(110) (caesium chloride structure)", "family": "metal films on ceramics with which they would react", "design": {"metal": "Co(0001)", "substrate": "RuSi(110)"}, "interface": "Co(0001) on RuSi(110) (caesium chloride structure)", "metal_structure": "hcp", "model": "A clean film on a clean face, at 0 K. It is strained to a common cell with at least six of its atoms to a layer, and never to a smaller one or a multiple of that, even where the two lattices match, so it usually meets the face at many different sites. The work of adhesion is the work to part them, or twice the metal's surface energy if that is less. The contact angle follows from it by the Young–Dupré equation.", "method": "r²SCAN+rVV10 with PAW at 450 eV, in the DFT code. The learned potential PET-MAD searched for the face's reconstruction and the film's placing, and DFT relaxed the lowest that it found, with the ceramic's lower half held and the film's outer layers rigid. There is no dipole correction. Each material's crystal and surface energy, and an insulator's band edges, were calculated once beforehand, and aren't among this design's timed runs.", "check_against_measurements": {"summary": "This method failed its check. On 45 pairs that would react, changes in the work of adhesion were 1.3 J/m² from those of liquid drops, mostly read at second hand, where 0.45 was allowed and predicting none gives 0.94. Under half of the large changes had the right sign. The drops' works were divided by 0.78, for temperature. A real drop lies on the products of its reaction, while this film lies on the unreacted crystal. The angle was not scored, and the height and any barrier are unchecked.", "properties": {}}, "warnings": ["The pair was screened for reactions by a potential with no spin, which can miss this metal's."], "work_of_adhesion_J_per_m2": 3.87, "work_to_part_J_per_m2": 3.87, "work_to_part_before_sides_relax_J_per_m2": 4.07, "work_to_part_by_PET_MAD_J_per_m2": 4.29, "given_back_as_sides_relax_J_per_m2": {"film": 0.14, "ceramic": 0.06}, "contact_angle_degrees": 59, "metal_surface_energy_J_per_m2": 2.55, "ceramic_surface_energy_mean_of_both_faces_J_per_m2": 2.08, "first_layer_above_highest_ceramic_atom_angstrom": 2.04, "first_layer_to_nearest_ceramic_atom": {"Co–Si": {"least_angstrom": 2.29, "mean_angstrom": 2.53, "film_atoms": 18, "film_atoms_near_the_least": 11, "near_means_within_angstrom": 0.35}, "Co–Ru": {"least_angstrom": 2.49, "mean_angstrom": 2.65, "film_atoms": 18, "film_atoms_near_the_least": 17, "near_means_within_angstrom": 0.35}}, "in_the_top_angstrom_of_a_cell_of_the_bare_face": "1 Si and 1 Ru", "area_angstrom2": 95.7, "film_principal_strains": [0.0252, -0.0143], "angle_as_laid_between_film_shortest_in_plane_bond_and_face_shortest_repeat_degrees": 5.4, "k_mesh": [5, 2, 1], "crystals": ["RuSi is indexed in Pm-3m, with a = 2.908 Å, as DFT relaxed it. It started from the Materials Project's entry mp-381, which PET-MAD relaxed first."], "structure_relaxed_by_PET_MAD": {"cell_angstrom": [[-4.113, 2.908, 0.0], [-12.338, -14.541, 0.0], [0.0, 0.0, 25.166]], "elements": ["Si", "Si", "Si", "Si", "Si", "Si", "Si", "Si", "Ru", "Ru", "Ru", "Ru", "Ru", "Ru", "Ru", "Ru", "Si", "Si", "Si", "Si", "Si", "Si", "Si", "Si", "Ru", "Ru", "Ru", "Ru", "Ru", "Ru", "Ru", "Ru", "Si", "Si", "Si", "Si", "Si", "Si", "Si", "Si", "Ru", "Ru", "Ru", "Ru", "Ru", "Ru", "Ru", "Ru", "Si", "Si", "Si", "Si", "Si", "Si", "Si", "Si", "Ru", "Ru", "Ru", "Ru", "Ru", "Ru", "Ru", "Ru", "Co", "Co", "Co", "Co", "Co", "Co", "Co", "Co", "Co", "Co", "Co", "Co", "Co", "Co", "Co", "Co", "Co", "Co", "Co", "Co", "Co", "Co", "Co", "Co", "Co", "Co", "Co", "Co", "Co", "Co", "Co", "Co", "Co", "Co", "Co", "Co", "Co", "Co", "Co", "Co", "Co", "Co", "Co", "Co", "Co", "Co", "Co", "Co", "Co", "Co", "Co", "Co", "Co", "Co", "Co", "Co", "Co", "Co", "Co", "Co", "Co", "Co", "Co", "Co", "Co", "Co", "Co", "Co", "Co", "Co", "Co", "Co"], "positions_angstrom": [[-14.392, -10.175, 5.5], [-10.279, -7.267, 5.5], [-10.279, -10.175, 5.5], [-6.166, -7.267, 5.5], [-6.166, -1.45, 5.5], [-6.166, -4.359, 5.5], [-14.392, -13.083, 5.5], [-2.054, -1.45, 5.5], [-12.337, -11.634, 5.63], [-8.225, -8.726, 5.63], [-12.337, -8.726, 5.63], [-8.225, -5.818, 5.63], [-4.112, -2.909, 5.63], [-8.225, -2.909, 5.63], [-4.112, 2.907, 5.63], [-4.112, -0.001, 5.63], [-12.338, -10.178, 7.602], [-8.225, -7.27, 7.602], [-12.338, -7.27, 7.602], [-8.225, -4.362, 7.602], [-4.113, -1.454, 7.602], [-4.113, -4.362, 7.602], [-12.338, -13.086, 7.602], [-4.113, 1.454, 7.602], [-14.394, -11.632, 7.602], [-10.282, -8.724, 7.602], [-10.282, -11.632, 7.602], [-10.282, -5.816, 7.602], [-6.169, -2.908, 7.602], [-6.169, -5.816, 7.602], [-2.056, 0.0, 7.602], [-6.169, 0.0, 7.602], [-14.352, -10.189, 9.662], [-10.288, -7.268, 9.601], [-10.278, -10.17, 9.612], [-6.196, -7.265, 9.636], [-6.206, -1.436, 9.688], [-6.219, -4.36, 9.683], [-2.001, 1.436, 9.687], [-2.042, -1.466, 9.689], [-12.283, -11.642, 9.619], [-8.247, -8.719, 9.61], [-12.314, -8.722, 9.608], [-8.267, -5.807, 9.618], [-4.15, -2.899, 9.668], [-8.284, -2.895, 9.638], [0.062, -0.012, 9.66], [-4.098, -0.002, 9.672], [-12.26, -10.118, 11.773], [-8.297, -7.302, 11.811], [-12.357, -7.22, 11.751], [-8.369, -4.409, 11.775], [-4.165, -1.458, 11.841], [-4.313, -4.354, 11.792], [-12.121, -13.108, 11.776], [-3.955, 1.434, 11.837], [-14.246, -11.615, 11.639], [-10.288, -8.692, 11.622], [-10.198, -11.555, 11.605], [-10.353, -5.872, 11.6], [-6.282, -2.911, 11.64], [-6.291, -5.88, 11.631], [-1.98, -0.013, 11.653], [-6.186, -0.004, 11.671], [-19.276, -8.845, 13.903], [-17.245, -10.292, 13.746], [-17.372, -12.736, 13.785], [-19.441, -11.251, 13.883], [-19.574, -13.656, 13.832], [-19.68, -16.076, 13.738], [-21.591, -12.247, 13.869], [-21.747, -14.649, 13.882], [-21.939, -17.006, 13.901], [-22.207, -19.363, 13.792], [-23.995, -15.57, 13.802], [-24.266, -17.954, 13.788], [-24.545, -20.44, 13.625], [-24.756, -23.011, 13.619], [-26.606, -18.953, 13.784], [-26.876, -21.578, 13.796], [-27.216, -23.95, 13.868], [-29.241, -22.48, 13.826], [-15.693, -10.474, 15.762], [-17.736, -9.028, 15.758], [-17.934, -11.438, 15.757], [-20.02, -9.984, 15.771], [-20.18, -12.413, 15.769], [-20.339, -14.841, 15.742], [-18.126, -13.855, 15.768], [-22.424, -13.378, 15.762], [-22.641, -15.79, 15.768], [-22.9, -18.202, 15.746], [-20.552, -17.242, 15.738], [-24.963, -16.74, 15.721], [-25.204, -19.18, 15.691], [-25.416, -21.619, 15.68], [-23.154, -20.619, 15.691], [-27.479, -20.163, 15.674], [-27.742, -22.599, 15.727], [-25.677, -24.037, 15.712], [-19.1, -8.842, 17.662], [-17.044, -10.296, 17.662], [-17.272, -12.719, 17.662], [-19.329, -11.265, 17.662], [-19.557, -13.689, 17.662], [-19.786, -16.112, 17.662], [-21.614, -12.235, 17.662], [-21.842, -14.658, 17.662], [-22.071, -17.082, 17.662], [-22.299, -19.505, 17.662], [-24.127, -15.628, 17.662], [-24.356, -18.051, 17.662], [-24.584, -20.474, 17.662], [-24.812, -22.898, 17.662], [-26.64, -19.02, 17.662], [-26.869, -21.444, 17.662], [-27.097, -23.867, 17.662], [-29.154, -22.413, 17.662], [-15.597, -10.457, 19.666], [-17.653, -9.003, 19.666], [-17.882, -11.427, 19.666], [-19.938, -9.973, 19.666], [-20.167, -12.396, 19.666], [-20.395, -14.82, 19.666], [-18.11, -13.85, 19.666], [-22.451, -13.366, 19.666], [-22.68, -15.789, 19.666], [-22.908, -18.212, 19.666], [-20.624, -17.243, 19.666], [-24.965, -16.758, 19.666], [-25.193, -19.182, 19.666], [-25.422, -21.605, 19.666], [-23.137, -20.636, 19.666], [-27.478, -20.151, 19.666], [-27.706, -22.575, 19.666], [-25.65, -24.029, 19.666]]}, "structure_relaxed_by_DFT": {"cell_angstrom": [[-4.113, 2.908, 0.0], [-12.338, -14.541, 0.0], [0.0, 0.0, 25.166]], "elements": ["Si", "Si", "Si", "Si", "Si", "Si", "Si", "Si", "Ru", "Ru", "Ru", "Ru", "Ru", "Ru", "Ru", "Ru", "Si", "Si", "Si", "Si", "Si", "Si", "Si", "Si", "Ru", "Ru", "Ru", "Ru", "Ru", "Ru", "Ru", "Ru", "Si", "Si", "Si", "Si", "Si", "Si", "Si", "Si", "Ru", "Ru", "Ru", "Ru", "Ru", "Ru", "Ru", "Ru", "Si", "Si", "Si", "Si", "Si", "Si", "Si", "Si", "Ru", "Ru", "Ru", "Ru", "Ru", "Ru", "Ru", "Ru", "Co", "Co", "Co", "Co", "Co", "Co", "Co", "Co", "Co", "Co", "Co", "Co", "Co", "Co", "Co", "Co", "Co", "Co", "Co", "Co", "Co", "Co", "Co", "Co", "Co", "Co", "Co", "Co", "Co", "Co", "Co", "Co", "Co", "Co", "Co", "Co", "Co", "Co", "Co", "Co", "Co", "Co", "Co", "Co", "Co", "Co", "Co", "Co", "Co", "Co", "Co", "Co", "Co", "Co", "Co", "Co", "Co", "Co", "Co", "Co", "Co", "Co", "Co", "Co", "Co", "Co", "Co", "Co", "Co", "Co", "Co", "Co"], "positions_angstrom": [[-14.392, -10.175, 5.5], [-10.279, -7.267, 5.5], [-10.279, -10.175, 5.5], [-6.166, -7.267, 5.5], [-6.166, -1.45, 5.5], [-6.166, -4.359, 5.5], [-14.392, -13.083, 5.5], [-2.054, -1.45, 5.5], [-12.337, -11.634, 5.63], [-8.225, -8.726, 5.63], [-12.337, -8.726, 5.63], [-8.225, -5.818, 5.63], [-4.112, -2.909, 5.63], [-8.225, -2.909, 5.63], [-4.112, 2.907, 5.63], [-4.112, -0.001, 5.63], [-12.338, -10.178, 7.602], [-8.225, -7.27, 7.602], [-12.338, -7.27, 7.602], [-8.225, -4.362, 7.602], [-4.113, -1.454, 7.602], [-4.113, -4.362, 7.602], [-12.338, -13.086, 7.602], [-4.113, 1.454, 7.602], [-14.394, -11.632, 7.602], [-10.282, -8.724, 7.602], [-10.282, -11.632, 7.602], [-10.282, -5.816, 7.602], [-6.169, -2.908, 7.602], [-6.169, -5.816, 7.602], [-2.056, 0.0, 7.602], [-6.169, 0.0, 7.602], [-14.362, -10.173, 9.65], [-10.279, -7.269, 9.607], [-10.278, -10.163, 9.609], [-6.189, -7.26, 9.636], [-6.189, -1.431, 9.664], [-6.207, -4.35, 9.664], [-2.014, 1.464, 9.668], [-2.045, -1.454, 9.669], [-12.298, -11.64, 9.606], [-8.231, -8.723, 9.6], [-12.32, -8.724, 9.604], [-8.257, -5.806, 9.604], [-4.131, -2.904, 9.644], [-8.272, -2.898, 9.632], [0.054, -0.004, 9.644], [-4.109, 0.002, 9.645], [-12.279, -10.08, 11.749], [-8.249, -7.312, 11.737], [-12.315, -7.252, 11.719], [-8.33, -4.374, 11.734], [-4.134, -1.427, 11.818], [-4.243, -4.336, 11.746], [-12.206, -13.075, 11.728], [-4.001, 1.468, 11.766], [-14.267, -11.583, 11.643], [-10.26, -8.696, 11.609], [-10.227, -11.546, 11.597], [-10.316, -5.852, 11.596], [-6.242, -2.885, 11.63], [-6.272, -5.85, 11.629], [-2.009, 0.018, 11.626], [-6.184, 0.02, 11.675], [-19.295, -8.911, 13.952], [-17.219, -10.351, 13.831], [-17.375, -12.784, 13.826], [-19.446, -11.301, 13.929], [-19.556, -13.701, 13.919], [-19.667, -16.101, 13.807], [-21.602, -12.285, 13.936], [-21.729, -14.673, 13.93], [-21.926, -17.026, 13.945], [-22.264, -19.391, 13.87], [-23.992, -15.585, 13.871], [-24.324, -17.958, 13.836], [-24.635, -20.445, 13.672], [-24.82, -23.014, 13.706], [-26.657, -18.994, 13.851], [-26.877, -21.592, 13.85], [-27.145, -24.051, 13.887], [-29.204, -22.551, 13.868], [-15.734, -10.486, 15.848], [-17.768, -9.036, 15.838], [-17.97, -11.489, 15.83], [-20.052, -10.042, 15.876], [-20.223, -12.482, 15.882], [-20.408, -14.913, 15.863], [-18.161, -13.929, 15.846], [-22.48, -13.451, 15.847], [-22.703, -15.847, 15.863], [-22.961, -18.235, 15.827], [-20.626, -17.306, 15.861], [-25.01, -16.79, 15.818], [-25.224, -19.218, 15.758], [-25.433, -21.645, 15.728], [-23.192, -20.653, 15.767], [-27.524, -20.194, 15.773], [-27.777, -22.616, 15.822], [-25.699, -24.058, 15.779], [-19.098, -8.861, 17.87], [-17.042, -10.315, 17.87], [-17.27, -12.739, 17.87], [-19.326, -11.285, 17.87], [-19.555, -13.708, 17.87], [-19.784, -16.131, 17.87], [-21.611, -12.254, 17.87], [-21.84, -14.677, 17.87], [-22.068, -17.101, 17.87], [-22.297, -19.524, 17.87], [-24.125, -15.647, 17.87], [-24.353, -18.07, 17.87], [-24.582, -20.494, 17.87], [-24.81, -22.917, 17.87], [-26.638, -19.04, 17.87], [-26.866, -21.463, 17.87], [-27.095, -23.886, 17.87], [-29.151, -22.432, 17.87], [-15.595, -10.477, 19.874], [-17.651, -9.023, 19.874], [-17.88, -11.446, 19.874], [-19.936, -9.992, 19.874], [-20.164, -12.416, 19.874], [-20.393, -14.839, 19.874], [-18.108, -13.87, 19.874], [-22.449, -13.385, 19.874], [-22.678, -15.808, 19.874], [-22.906, -18.232, 19.874], [-20.621, -17.262, 19.874], [-24.962, -16.778, 19.874], [-25.191, -19.201, 19.874], [-25.419, -21.624, 19.874], [-23.135, -20.655, 19.874], [-27.476, -20.17, 19.874], [-27.704, -22.594, 19.874], [-25.648, -24.048, 19.874]]}, "notes_on_the_results": {"warnings": ["By PET-MAD's energies of known phases, these two would react, by 0.14 eV an atom. This is their contact before any new phase has grown."]}, "run_times": ["search of a film's placings with PET-MAD (136 atoms): 69 s on 16 vCPUs (AMD EPYC).", "r²SCAN+rVV10 relaxation of a slab (136 atoms): 1,022 s on 60 vCPUs (Intel Xeon).", "r²SCAN+rVV10 relaxation of a slab, 5 runs (64 to 72 atoms): 99 to 2,500 s each on 16 vCPUs (AMD EPYC, Intel Xeon)."]}